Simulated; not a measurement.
{"formula": "La6In5Sn", "space_group": "Cmmm", "property": "optical response and colour of a metal", "method": {"name": "r²SCAN", "program": "dft", "known_error": "In our tests on 21 metals, its reflectance near 633 nm missed the measured one by 4 percentage points in the median, but by 19 to 28 in copper, TiN and AuAl₂, and in an earlier test by 38 in VN."}, "notes": ["The spectrum is that of independent particles, without local fields or spin–orbit coupling. The free electrons' damping isn't calculated, but taken as 0.1 eV. The transitions between bands are smeared by 0.1 eV, and their lifetimes, which would smooth peaks and dips, are left out.", "A reflectance is a flat surface's at normal incidence, and the colour is that of its mirror reflection in daylight. They and ε are means over polarisations. The film is free-standing and has that mean ε, and the sunlight is AM1.5G. The sphere is far smaller than the wavelength, and a value for a range is a mean over photon energy.", "r²SCAN misplaces the f levels of La, so the transitions from or to them are unreliable.", "The lowest plasmon is taken as the first energy at which ε₁ rises through zero with an ε₂ under 2, or under 5 if that zero is sharp. The strongest peak of energy loss can lie far higher. Over 8 eV ε₁ often grazes zero, so the plasmon can be many eV wide, and another zero could have counted. Its energy hasn't been tested against measurement."], "structure": {"cell": {"a": 5.588, "b": 16.812, "c": 7.905}, "sites": [["La", "4k", 0, 0, 0.2545], ["La", "8n", 0, 0.3356, 0.2488], ["In", "2b", 0.5, 0, 0], ["In", "4i", 0, 0.1671, 0], ["In", "4j", 0, 0.1725, 0.5], ["Sn", "2c", 0.5, 0, 0.5]], "relaxed_in": "r²SCAN", "starting_structure": "a calculated one from the Alexandria database"}, "values": {"unscreened_plasma_energy_of_free_electrons_eV": 2.94, "least_unscreened_plasma_energy_over_polarisations_eV": 2.83, "polarisation_of_plasmon_and_onset": "none, as they are those of the mean ε", "lowest_plasmon_eV": 11.66, "interband_onset_eV": null, "reflectance_percent": {"450 nm": 57, "550 nm": 58, "633 nm": 61, "650 nm": 62}, "permittivity_at_633_nm": {"ε1": -6.8, "ε2": 20}, "interband_ε2": {"0.5 eV": 33, "0.75 eV": 42, "1 eV": 52, "1.25 eV": 41, "1.5 eV": 33, "2 eV": 19, "3 eV": 9.8, "5 eV": 5.9}, "plasmonic_quality_−ε1/ε2_at_633_nm": 0.34, "colour_CIELAB": {"L*": 81, "a*": 0, "b*": 2, "C*": 2}, "sunlight_absorbed_by_an_opaque_piece_percent": 38, "daylight_through_a_10_nm_film_percent": 24, "width_of_hyperbolic_range_eV": 0.0, "absorption_of_a_small_sphere_in_water_um2_per_um3": {"400 to 700 nm": 19, "700 to 1350 nm": 4.0}, "mean_interband_ε2_from_800_to_2500_nm": 42}, "ground_state": {"method": "r²SCAN", "program": "dft", "energy_above_hull_meV_per_atom": 49, "magnetic_order": "none"}, "notes_on_the_results": {"notes": ["The free electrons' plasma energy is 2.94 eV (3.1 along a, 2.8 along b and 2.9 along c). The mean ε₁ first rises through zero at 0.46 eV, but with an ε₂ of 42 that is too damped to count as a plasmon. The lowest zero that is sharp, or has little loss, is the plasmon at 11.66 eV.", "Up to 8 eV, the mean ε₂ of the transitions between bands has local peaks of 52 at 1.0 eV and 7.7 at 5.6 eV. It is already over 1 at 0.3 eV, the lowest energy that is looked at, so no onset is given. A clear window, in which it stays under 1 just above the plasmon, is looked for only where the plasmon lies under 5 eV.", "At 633 nm, depending on the polarisation, it reflects 60% along a, 62% along b and 61% along c, a contrast of 2 points.", "Between 0.5 and 5 eV, a small sphere of it in water absorbs with its most prominent peak at 4.16 eV, where its cross-section for each volume is 86 μm² per μm³ and ε is −2.6 + 4.9i. The sphere's plasmon needs ε₁ near −3.5 and a small ε₂."]}, "run_times": {"this_property": ["r²SCAN single point with independent-particle optics (12 atoms, 160 k-points, 80-point k-mesh for the optics, 247 bands, k·p interpolation between the k-points): 4.3 min on 4 vCPUs (AMD EPYC)."]}}